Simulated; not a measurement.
{"formula": "La3Co3Au", "space_group": "P2_1/m", "property": "orbital make-up of the electronic states", "method": {"name": "r²SCAN, with Löwdin's projections of the states", "program": "our DFT code", "known_error": "In our tests on 61 crystals, our DFT code and VASP agreed within 0.05 eV on a centre and 1 point on a share nine times in ten, but another choice of orbitals often changes a share by 10 to 60% of itself, and typically moves a centre by 0.1 eV, or by 0.3 for an early metal's d and 0.7 for a metal's p."}, "notes": ["Our DFT code projects the states on free atoms' orbitals, made orthogonal by Löwdin's method, and our own script averages over energy, so counts and shares are approximate.", "A shell's centre is the mean energy of the middle 80% of its filled states, over all its element's atoms, and its marks are the means around their 10% and 90% points. Its count includes its share of the bonds, so a formally empty shell has one too.", "Energies are from the Fermi level, and states are counted down to −12 eV, or −17 for La 5d. A shell may have gaps between its marks, so its centre is a mean and needn't be a level. Weight in a distant band can pull a mark far out, and the centre too.", "Densities of states are of both spins, and are converged to about 5%, except beside narrow peaks and in dips. Those at the Fermi level are averaged over about 0.1 eV, so beside a steep edge they take in its tail.", "The rest of the states lies in shells that aren't named, such as most elements' outer s, or in no orbital, as between the atoms. Most metals' empty p shells aren't projected on, so their neighbours' counts and shares take in part of that weight.", "The d shell of La is wide enough to take in part of the neighbours' states, so its weight in the filled states and at the Fermi level can be too high.", "The f shell of La is empty in the free atom, so its count is mixed in from other states, and its weight in the filled states and at the Fermi level depends much on the projection.", "These states are calculated without spin–orbit coupling, which would split Au 5d.", "The remaining notes are on the crystal's structure and ground state.", "r²SCAN puts the magnetic metals Cr, Fe and Co too low in energy beside many of their compounds, so one that has been made can seem unstable, most of all where that element is among its competing phases.", "r²SCAN can give a metal moments that are too large, or that the real one lacks, and can choose the wrong order."], "caution": "The crystal's structure or ground state is in some doubt; see the notes after the results.", "structure": {"cell": {"a": 9.468, "b": 3.846, "c": 10.159, "beta": 114.54}, "sites": [["La", "2e", 0.0948, 0.25, 0.4002], ["La", "2e", 0.6301, 0.25, 0.2035], ["La", "2e", 0.7878, 0.25, 0.8781], ["Co", "2e", 0.3846, 0.25, 0.3504], ["Co", "2e", 0.4552, 0.25, 0.6215], ["Co", "2e", 0.6579, 0.25, 0.5242], ["Au", "2e", 0.1307, 0.25, 0.8498]], "relaxed_in": "r²SCAN", "starting_structure": "a calculated one from the Alexandria database"}, "values": {"filled_shells": {"La 5d": {"electrons_per_atom": 2.3, "centre_eV": -1.71, "lower_mark_eV": -4.6, "upper_mark_eV": -0.2}, "La 4f": {"electrons_per_atom": 0.2, "centre_eV": -1.6, "lower_mark_eV": -4.5, "upper_mark_eV": -0.2}, "Co 3d": {"electrons_per_atom": 7.8, "centre_eV": -2.4, "lower_mark_eV": -4.2, "upper_mark_eV": -0.8}, "Au 5d": {"electrons_per_atom": 9.6, "centre_eV": -4.94, "lower_mark_eV": -5.1, "upper_mark_eV": -4.7}}, "states_at_the_fermi_level_per_eV_per_atom": 0.86, "mean_states_per_eV_per_atom_in_ranges_from_the_fermi_level": {"−1.5 to 0 eV": 1.01, "−0.3 to 0 eV": 0.89, "0 to 0.3 eV": 1.01, "0 to 1.5 eV": 1.22}, "shares_at_the_fermi_level_percent": {"La 5d": 45, "Co 3d": 32, "La 4f": 5, "Au 5d": 1, "the rest": 17}, "states_at_the_fermi_level_per_eV_per_atom_of_its_element": {"La 5d": 0.9, "La 4f": 0.091, "Co 3d": 0.64, "Au 5d": 0.047}}, "ground_state": {"method": "r²SCAN", "program": "our DFT code", "energy_above_hull_meV_per_atom": 117, "magnetic_order": "antiferromagnetic"}, "notes_on_the_results": {"notes": ["Within 1.5 eV of the Fermi level the density of states, per eV and atom and averaged over about 0.1 eV, is highest (1.33) at +0.45 eV. Within 1.5 eV of the Fermi level it is lowest (0.80) at −1.20 eV.", "The remaining notes are on the crystal's structure and ground state.", "The crystal's relaxation began in space group P6_3/m with 14 atoms in the primitive cell, and didn't keep that symmetry.", "Against the structure on which the magnetic orders were first compared, the lowest one's relaxation strains the crystal by up to 7.7% and shifts atoms by up to 0.47 Å."]}, "run_times": {"this_property": ["Our DFT code, r²SCAN single point with density of states (28 atoms, 108 k-points, 476-point k-mesh for the density of states, spin-polarised): 6.7 min on 16 vCPUs (AMD EPYC)."]}}